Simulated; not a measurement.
{"formula": "Cu2Mn2O7", "space_group": "Fdd2", "property": "Bader charges", "method": {"name": "r²SCAN+U (U = 3 eV on Cu and 1.7 eV on Mn), with Bader's analysis of the density", "program": "our DFT code", "known_error": "In our tests on over 100 crystals, our DFT code's and VASP's mean charges of an element differed by 0.01 e in the median, and by about 0.3 e at most, in perchlorates, where our DFT code's match a calculation with all the electrons."}, "notes": ["Sites are numbered by element in the order of the structure's list, and are given only where an element's atoms differ by 0.05 e or more.", "A Bader charge is not an oxidation state: in a salt it's usually smaller, and in an alloy it also counts how the atoms share the space.", "Our own script averages the atoms' charges, and gives any maximum of the density on a bond between two like atoms of a non-metal or metalloid to those atoms.", "The remaining notes are on the crystal's structure and ground state.", "A non-collinear magnetic order, of which none was calculated, may be lower.", "In our tests on ten oxides and oxychlorides of divalent Cu, the gap in r²SCAN with a U missed measured ones by 0.4 eV on average, and was from 1.0 too narrow to 0.4 too wide.", "r²SCAN+U can choose the wrong magnetic order, or give one to a crystal that really has none.", "Where Cu is beyond divalent, the gap and the moments can be false: r²SCAN with a U gave both to LaCuO₃, whose films are paramagnetic metals (Wang et al., arXiv:2504.07369, 2025)."], "values": {"mean_charges_e": {"Cu": 1.29, "Mn": 2.02, "O": -0.95}, "charges_of_unlike_sites_e": {"O1": -0.91, "O2": -0.9, "O3": -1.0, "O4": -0.96}, "mean_basin_volumes_Å3": {"Cu": 9.8, "Mn": 7.6, "O": 13.6}}, "structure": {"cell": {"a": 7.986, "b": 20.186, "c": 6.444}, "sites": [["Cu", "16b", 0.0953, 0.0805, 0], ["Mn", "16b", 0.1004, 0.3027, 0.7388], ["O", "8a", 0, 0, 0.3797], ["O", "16b", 0.0692, 0.2424, 0.2692], ["O", "16b", 0.0893, 0.3554, 0.5285], ["O", "16b", 0.0664, 0.0861, 0.7019]], "relaxed_in": "r²SCAN+U (U = 3 eV on Cu and 1.7 eV on Mn)", "starting_structure": "a guess, made by putting other elements into another crystal's structure, and relaxing or resizing it with learned potentials"}, "ground_state": {"method": "r²SCAN+U", "program": "our DFT code", "energy_above_hull_meV_per_atom": 228, "magnetic_order": "ferrimagnetic"}, "run_times": {"this_property": ["Our DFT code, r²SCAN+U single point with Bader charges (22 atoms, 144 k-points, spin-polarised): 63 s on 16 vCPUs (AMD EPYC)."]}}